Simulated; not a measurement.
{"formula": "VAu7", "space_group": "Fm-3m", "property": "electric field gradients and quadrupole couplings", "method": {"name": "r²SCAN", "program": "dft", "known_error": "These runs use the DFT code's usual PAW data, as the ground state did."}, "notes": ["The gradients are for atoms at rest. Vzz is the tensor's principal value of largest size. A coupling is the size of eQVzz/h, for the isotope's tabulated quadrupole moment Q (Stone, IAEA, INDC(NDS)-0833, 2021). A site's number counts its element's sites in the structure's order.", "Spin–orbit coupling is left out, which can move the gradients at and beside Au. In our tests it moved some heavy elements' by next to nothing, and Bi's in Bi₂Se₃ by over half.", "The gradients are those of the magnetic state, whose order, uneven filling of the orbitals or slight distortion can give a site a gradient or an asymmetry that the structure's symmetry forbids. Where it makes a site's atoms differ, the largest is given. An NQR line leaves out the hyperfine field of that order, which would split it.", "The remaining notes are on the crystal's structure and ground state.", "r²SCAN can give a metal moments that are too large, or that the real one lacks, and can choose the wrong order."], "structure": {"cell": {"a": 8.22}, "sites": [["V", "4a", 0, 0, 0], ["Au", "4b", 0.5, 0.5, 0.5], ["Au", "24d", 0, 0.25, 0.25]], "relaxed_in": "r²SCAN", "starting_structure": "a calculated one from the Alexandria database"}, "values": {"sites": {"V": {"Vzz_1e21_V_per_m2": 0.0}, "Au1": {"Vzz_1e21_V_per_m2": 0.0}, "Au2": {"Vzz_1e21_V_per_m2": 6.75, "asymmetry": 0.38, "Vzz_axis": "along ⟨110⟩ (towards a neighbouring V)", "isotope": "197Au", "quadrupole_coupling_size_MHz": 89.3, "highest_NQR_line_MHz": 45.7}}}, "ground_state": {"method": "r²SCAN", "program": "dft", "energy_above_hull_meV_per_atom": 83, "magnetic_order": "ferromagnetic"}, "notes_on_the_results": {"notes": ["By Löwdin's projections in the DFT code, Au2's d orbitals hold 9.75 electrons, and dxy + dx²−y² − (dxz + dyz)/2 − dz² is +0.04, with z along the axis of Vzz. These counts move charge from anions to cations, so they compare only between sites with like neighbours, and to about 0.03 electron. A positive imbalance makes Vzz more positive, but uneven p orbitals, which aren't counted, often outweigh it.", "The gradient at Au2 is less sure than the known error says. Those of linear gold(I) were 11 to 38% too small, and those of square-planar gold(III) up to 1.9 mm/s off, most of all where the measured one is near zero."]}, "run_times": {"this_property": ["r²SCAN single point with electric field gradients, 3 runs (8 atoms, 14×14×14 k-mesh, spin-polarised): 62 s to 2.6 min each on 4 vCPUs (Intel Xeon), summing to 5.2 min.", "r²SCAN search for the lowest filling of the orbitals with electric field gradients (8 atoms, 14×14×14 k-mesh, spin-polarised): 3.7 min on 4 vCPUs (Intel Xeon).", "r²SCAN single point with electric field gradients on a coarser k-mesh as a check, 3 runs (8 atoms, 11×11×11 k-mesh, spin-polarised): 41 s to 1.7 min each on 4 vCPUs (Intel Xeon), summing to 3.2 min.", "r²SCAN search for the lowest filling of the orbitals with electric field gradients on a coarser k-mesh as a check (8 atoms, 11×11×11 k-mesh, spin-polarised): 75 s on 4 vCPUs (Intel Xeon).", "r²SCAN single point (8 atoms, 9×9×9 k-mesh, spin-polarised): 53 s on 4 vCPUs (Intel Xeon).", "Together these used 57 vCPU-minutes."]}}